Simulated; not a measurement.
{"compound": "W(C13H28N3)(NtBu)2Cl", "formula": "C21H46ClN5W", "g_per_mol": 587.9, "ligands_with_charges_guessed_from_their_bond_lengths": {"C13H28N3": "CC(C)N=C([N-]C(C)C)N(C(C)C)C(C)C, bound by 2 N", "NtBu": "CC(C)(C)[N-2], bound by 1 N", "Cl": "[Cl-], bound by 1 Cl"}, "crystal": "The start is a measured structure (at 213 K, Rische et al., 2006, doi:10.1021/ic0512431; COD 4340285). As it's used here, it's in P-1 and is made of molecules, with 2 C21H46ClN5W in a primitive cell.", "method": "Plane-wave PAW DFT in VASP 6.6.1, at 520 eV, without spin–orbit coupling. rev-vdW-DF2 relaxed the crystal, with its cell and in its starting symmetry unless a mode at Γ proved clearly unstable, and the free molecule. r²SCAN-D4, r²SCAN+rVV10 and, in all but the dearest crystals, PBE0-D4 are single points on those structures. The compound is taken to stay this crystal and to evaporate whole: melting, other crystal forms, the loss of a ligand and decomposition weren't calculated, so a value doesn't show that it can be sublimed. Each molecule is in a cube that keeps it over 9 Å from its images, with a dipole correction. The crystal's k-mesh is 2×2×1 for its energies, in a primitive cell of 8.9×10.3×15.2 Å, and repeats over at least 10.5 Å for its relaxation. PBE0's exact exchange is cut off at 7 Å in both phases. No larger or smaller molecule was tried in the vapour. Its vibrations weren't calculated, so it has no vapour pressure, and the crystal's stability is untested.", "known_errors": ["In a check against measurements, rev-vdW-DF2 met our marks for enthalpies and temperatures, but missed our mark for changes between like compounds. They're mostly halides, carbonyls, cyclopentadienyls and β-diketonates, with no amide or alkoxide. Some vibrations, single points and gases' shapes were redone after its first scores.", "On 69 measured crystals the enthalpy's mean error was 13% in rev-vdW-DF2, 13% in r²SCAN-D4, 19% in r²SCAN+rVV10 and 11% in PBE0-D4, with biases of +8%, +3%, +17% and +3%. Part of that is the measurements', as two of one compound differ by 13% on average, in the 39 that have several. In rev-vdW-DF2 the change between 92 like pairs was off by 14 kJ/mol (81% of its mean size), with the right sign in 40 of the 53 changes of 10 kJ/mol or more.", "On 29, the kelvins at which a measured pressure is reached were off by 8%, 12%, 8% and 12%, in that order of methods, and the pressures by a mean 1.0, 1.6, 1.0 and 1.7 powers of ten. For the 16 metal-organics, hypothetical packings included, log10 of the calculated pressure over the measured one averaged +1.2, +1.9, +0.1 and +2.4, and 9 M(acac)3's entropies of sublimation were 12 to 20% too high, which r²SCAN+rVV10's high enthalpies offset.", "Hypothetical packings were off by 24% in 25 enthalpies and 15% in 6 temperatures, in rev-vdW-DF2. The worst temperature, ZrBr4's, was off by -44%.", "A second DFT program, our DFT code, repeated 44 early crystals' static energies on the same structures. It differed by a mean 1.5% in r²SCAN+rVV10, but was always lower in rev-vdW-DF2: by 4 to 7% for compounds with carbon, and by up to 18% for halides.", "In small crystals, 680 eV (six tested) or finer grids (five) moved the static energies by 0.6% at most. Another 3 Å on the least vacuum and the mesh's least repeat (eleven) moved them by up to 0.3%, or 2% in SbI3. A larger cell for the vibrations moved six crystals' entropies by up to 1.6%, and their lowest optical modes by up to 7%, but in 39 whose first cell had forces of over 0.04 eV/Å it moved the entropy by up to 6%, and in 17 of those a low mode by 10 to 58%. ", "For a random 30 early molecules of over 35 atoms, a longer search of the gas's shapes, from another seed, gained at most 0.6 kJ/mol (0.3% of the static energy). "], "spin": {"net_unpaired_electrons": "0", "about": "No other spin of the crystal's own molecule was calculated."}, "sublimation": [{"change": "W(C13H28N3)(NtBu)2Cl, crystal → W(C13H28N3)(NtBu)2Cl, gas", "static_energy_kJ_per_mol": {"rev-vdW-DF2": 139.6, "r²SCAN-D4": 121.7, "r²SCAN+rVV10": 142.9, "PBE0-D4": 116.4, "range": "26.5 kJ/mol, 20% of their mean size"}, "enthalpy_at_298_K_kJ_per_mol_guessed_as_2RT_less": {"rev-vdW-DF2": 134.6, "r²SCAN-D4": 116.7, "r²SCAN+rVV10": 137.9, "PBE0-D4": 111.4, "range": "26.5 kJ/mol, 21% of their mean size"}}], "parts_of_the_first_static_energy_kJ_per_mol": {"parting_the_rigid_molecules_in_rev-vdW-DF2": 145.3, "their_relaxing_in_the_gas_in_rev-vdW-DF2": -5.8, "the_D4_term_of_r²SCAN-D4": 85.1, "the_D4_term_of_PBE0-D4": 131.1}, "in_rev-vdW-DF2": {"mean_bonds_Å": {"measured": {"W–Cl": 2.376, "W–N": 1.951}, "relaxed_crystal": {"W–Cl": 2.385, "W–N": 1.965}, "gas": {"W–Cl": 2.367, "W–N": 1.971}}, "crystal": {"density_g_per_cm3": 1.456, "short_contacts_between_molecules_Å": {"Cl···H": 2.7, "H···H": 2.24, "C···H": 2.89, "W···C": 4.29}, "space_group": "P-1", "hall_symbol": "-P 1", "cell_Å_and_degrees": [8.887, 10.297, 15.154, 80.096, 79.951, 84.016], "fractional_sites": "W 0.6517 0.6600 0.7407; Cl 0.8743 0.6714 0.8063; N 0.7016 0.4981 0.7145; N 0.6875 0.7815 0.6435; N 0.2381 0.7600 0.8797; N 0.4121 0.6577 0.7657; N 0.5190 0.7487 0.8571; C 0.2821 0.5820 0.0070; C 0.0316 0.7131 0.0106; C 0.1881 0.9060 0.7352; C 0.1630 0.0030 0.8777; C 0.3178 0.5994 0.6360; C 0.3165 0.4361 0.7812; C 0.6076 0.7835 0.9962; C 0.6271 0.9595 0.8565; C 0.6965 0.3565 0.6017; C 0.9441 0.4080 0.6435; C 0.7662 0.2622 0.7556; C 0.9234 0.8234 0.5400; C 0.6947 0.9897 0.5435; C 0.6860 0.7760 0.4836; C 0.2044 0.7189 0.9795; C 0.1478 0.8779 0.8385; C 0.3005 0.5825 0.7394; C 0.5351 0.8476 0.9131; C 0.7750 0.3820 0.6791; C 0.7473 0.8414 0.5528; C 0.3851 0.7256 0.8360; H 0.4057 0.5751 0.9816; H 0.2290 0.5070 0.9814; H 0.2655 0.5574 0.0815; H 0.0099 0.6736 0.0837; H 0.9867 0.6462 0.9737; H 0.9672 0.8101 0.0002; H 0.1608 0.8253 0.7032; H 0.3102 0.9239 0.7128; H 0.1192 0.9961 0.7106; H 0.1441 0.9861 0.9525; H 0.0766 0.0811 0.8556; H 0.2770 0.0409 0.8534; H 0.2298 0.5475 0.6161; H 0.4316 0.5582 0.6071; H 0.3052 0.7044 0.6059; H 0.2338 0.3806 0.7591; H 0.2945 0.4242 0.8558; H 0.4330 0.3927 0.7601; H 0.7206 0.7343 0.9745; H 0.5355 0.7095 0.0401; H 0.6226 0.8589 0.0368; H 0.5717 0.0069 0.7982; H 0.7438 0.9213 0.8300; H 0.6358 0.0353 0.8983; H 0.6951 0.4449 0.5493; H 0.5773 0.3317 0.6269; H 0.7588 0.2736 0.5701; H 0.9529 0.4882 0.5848; H 0.0088 0.3182 0.6225; H 0.9959 0.4381 0.6970; H 0.6461 0.2467 0.7854; H 0.8270 0.2784 0.8097; H 0.8186 0.1716 0.7294; H 0.9628 0.7176 0.5474; H 0.9660 0.8669 0.5916; H 0.9732 0.8725 0.4722; H 0.5689 0.0033 0.5582; H 0.7414 0.0353 0.5926; H 0.7339 0.0411 0.4745; H 0.7253 0.6702 0.4904; H 0.7264 0.8234 0.4137; H 0.5598 0.7843 0.4954; H 0.2458 0.7900 0.0158; H 0.0269 0.8545 0.8547; H 0.1855 0.6234 0.7668; H 0.4193 0.8911 0.9368"}, "gas": {"W(C13H28N3)(NtBu)2Cl": {"search": "The learned potential OrbMol-v2 relaxed 40 shaken starts, with any groups turned, and no other isomer tried. DFT relaxed the shape that it has in the crystal's start, and the potential's lowest. They ended within 0.3 kJ/mol.", "ligand_atoms_at_bonding_distance": "W has 1 Cl and 4 N", "dipole_D": 5.01, "structure_Å": "W -0.394 -0.589 -0.378; Cl -1.512 -2.459 0.548; N -1.604 -0.212 -1.614; N 1.037 -1.349 -1.090; N 1.124 2.200 2.130; N 0.318 1.355 0.017; N 0.044 0.022 1.729; C -1.116 2.835 2.969; C 0.909 4.065 3.738; C 3.256 1.681 0.926; C 3.193 1.524 3.420; C 1.115 2.362 -2.071; C -0.963 3.234 -0.939; C -0.892 -0.981 3.777; C 1.276 -1.835 2.777; C -2.045 0.581 -3.884; C -2.939 -1.618 -3.035; C -3.860 0.541 -2.128; C 1.789 -3.492 -1.883; C 3.300 -1.470 -1.915; C 1.348 -1.612 -3.506; C 0.370 2.699 3.303; C 2.611 2.242 2.192; C 0.419 2.605 -0.730; C 0.378 -0.614 3.004; C -2.597 -0.164 -2.657; C 1.855 -1.970 -2.101; C 0.518 1.208 1.338; H -1.551 1.899 2.593; H -1.265 3.621 2.211; H -1.668 3.125 3.876; H 0.278 4.460 4.547; H 0.874 4.774 2.895; H 1.941 4.022 4.115; H 2.994 2.264 0.034; H 2.967 0.632 0.752; H 4.350 1.715 1.044; H 2.708 1.830 4.359; H 4.265 1.764 3.507; H 3.100 0.431 3.322; H 1.231 3.309 -2.620; H 0.517 1.674 -2.687; H 2.110 1.913 -1.933; H -0.877 4.175 -1.505; H -1.449 3.448 0.023; H -1.608 2.543 -1.501; H -1.498 -1.694 3.202; H -1.504 -0.088 3.976; H -0.629 -1.440 4.744; H 2.187 -1.555 2.225; H 0.746 -2.601 2.193; H 1.574 -2.274 3.744; H -1.131 0.093 -4.253; H -1.807 1.627 -3.636; H -2.793 0.582 -4.693; H -2.053 -2.128 -3.442; H -3.738 -1.636 -3.794; H -3.277 -2.173 -2.148; H -3.634 1.577 -1.834; H -4.247 0.009 -1.246; H -4.645 0.563 -2.901; H 0.752 -3.847 -1.986; H 2.139 -3.749 -0.872; H 2.420 -4.013 -2.620; H 3.348 -0.379 -2.050; H 3.660 -1.712 -0.904; H 3.969 -1.944 -2.651; H 0.311 -1.955 -3.633; H 1.975 -2.088 -4.276; H 1.374 -0.521 -3.657; H 0.464 2.005 4.166; H 2.888 3.309 2.261; H 1.025 3.298 -0.118; H 0.949 0.113 3.606"}}}, "run_times": ["r²SCAN single point on a molecule, to choose its spin, in VASP (74 atoms): 70 s on 32 vCPUs (AMD EPYC).", "rev-vdW-DF2 relaxation of a crystal and its cell in VASP (148 atoms): 3,587 s on 16 vCPUs (AMD EPYC).", "single points on a crystal, up to r²SCAN+rVV10, in VASP (148 atoms): 538 s on 16 vCPUs (AMD EPYC).", "single points on a crystal, up to PBE0, in VASP (148 atoms): 2,056 s on 16 vCPUs (AMD EPYC).", "rev-vdW-DF2 single point on a molecule in its crystal's shape, in VASP (74 atoms): 131 s on 32 vCPUs (AMD EPYC).", "a search of a molecule's shapes, with the learned potential OrbMol-v2 (74 atoms): 446 s on 8 vCPUs (AMD EPYC).", "rev-vdW-DF2 relaxation of a molecule in VASP, 2 runs (74 atoms): 1,178 to 1,517 s each on 32 vCPUs (AMD EPYC).", "single points on a molecule, up to r²SCAN+rVV10, in VASP (74 atoms): 666 s on 32 vCPUs (AMD EPYC).", "single points on a molecule, up to PBE0, in VASP (74 atoms): 411 s on 32 vCPUs (AMD EPYC)."]}